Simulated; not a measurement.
{"formula": "TiCo3B2", "space_group": "P6/mmm", "property": "relaxed structure and formation energy", "method": {"name": "r²SCAN", "program": "dft", "known_error": "On magnetic metals in our tests, it missed measured formation enthalpies by 0.08 eV per atom and volumes by 2% on average. Its competing phases and elements may have used any of our builds. Put on one zero, their energies agreed within 0.13 meV per atom in nine of ten, but about one magnetic run in fifty ended in another state."}, "notes": ["A learned potential took the relaxation's first steps, and DFT finished it. No distortion of lower symmetry was looked for, except any that an order of spins or orbitals brings, so the crystal may be unstable against one.", "The hull is built from a list of measured and predicted phases of these elements, in the same method. Most of those were relaxed by a learned potential and then loosely by DFT, which in a few left the potential's cell as it was.", "In our tests the cohesive energies of 22 transition metals missed by 0.4 eV per atom on average, and a compound carries its elements' errors in proportion.", "The states at the Fermi level are averaged over about 0.1 eV.", "The formation energy is relative to ω-Ti (lower in r²SCAN than its usual form), ferromagnetic fcc Co (lower in r²SCAN than its usual form) and α-rhombohedral B.", "r²SCAN puts the magnetic metals Cr, Fe and Co too low in energy beside many of their compounds, so one that has been made can seem unstable, most of all where that element is among its competing phases. In our tests, the formation energies of CoSb, Co₂P, Zr₂Co, HfCo₂, FeGe, FeSi and Cr₃Si lay about 0.1 to 0.2 eV per atom above measured ones, but those of Pt's alloys with Cr or Fe (CrPt₃, FePt, FePt₃ and Fe₃Pt) lay about as far below.", "r²SCAN can give a metal moments that are too large, or that the real one lacks, and can choose the wrong order."], "caution": "Some of these results are doubtful; see the notes after them.", "structure": {"cell": {"a": 4.797, "c": 2.892}, "sites": [["Ti", "1a", 0, 0, 0], ["Co", "3g", 0.5, 0, 0.5], ["B", "2c", "1/3", "2/3", 0]], "relaxed_in": "r²SCAN", "before_relaxation": {"source": "a calculated one from the Alexandria database", "space_group": "P6/mmm", "cell": {"a": 4.79, "c": 2.961}, "sites": [["Ti", "1a", 0, 0, 0], ["Co", "3g", 0.5, 0, 0.5], ["B", "2c", "1/3", "2/3", 0]]}}, "values": {"formation_energy_eV_per_atom": -0.369, "energy_above_hull_meV_per_atom": 189, "cohesive_energy_eV_per_atom": 5.58, "band_gap_eV": 0.0, "states_at_fermi_level_per_eV_per_atom": 0.44, "unenhanced_sommerfeld_coefficient_mJ_per_K2_per_mol_of_atoms": 1.03, "density_g_per_cm3": 7.1, "volume_Å3_per_atom": 9.6, "magnetic_order": "antiferromagnetic", "kind_of_order_is_decided_in_this_method": false, "net_moment_μB_per_formula_unit": 0.0, "dimensions_of_bonding": 3, "is_polar": false, "nearest_neighbours_Å": {"Co–B": 2.0, "Ti–B": 2.77}, "neighbours": {"Ti": "6 B at 2.77 Å, 12 Co at 2.80 Å and 2 Ti at 2.89 Å", "Co": "4 B at 2.00 Å, 4 Co at 2.40 Å and 4 Ti at 2.80 Å", "B": "6 Co at 2.00 Å and 3 Ti at 2.77 Å"}, "lowest_mixture_of_other_formulas": [{"formula": "TiB2", "space_group": "P6/mmm", "share_of_atoms": 0.5, "formation_energy_eV_per_atom": -1.115, "structure_is_from": "the Materials Project"}, {"formula": "Co", "share_of_atoms": 0.5}], "energy_above_that_mixture_meV_per_atom": 189}, "notes_on_the_results": {"notes": ["Another structure of this formula, one built by analogy in space group R-3m, lies 65 meV per atom below the crystal. That structure has a formation energy of −0.434 eV per atom and 9.4 Å³ per atom, and is listed with 18 atoms in its primitive cell. On its own mesh of k-points, that structure's gap is zero in r²SCAN.", "The relaxed crystal is itself among the listed phases, one built by analogy.", "The magnetic order is undecided, since the lowest states are too close to rank with confidence.", "In its magnetic order, a distortion shifts atoms by up to 0.01 Å, which is averaged out in the structure that is given."]}, "run_times": {"relaxation_and_ground_state": ["The learned potential PET-OMat, first guess at the structure, which DFT may not use (6 atoms): 8 s on 4 vCPUs (Intel Xeon).", "r²SCAN single point, 8 runs: from 4 s (6 atoms, 768 k-points, light settings) to 32 s (12 atoms, 384 k-points, spin-polarised, light settings) on 4 vCPUs, summing to 2.0 min.", "r²SCAN single point, 3 runs (spin-polarised): from 11 s (12 atoms, 384 k-points, light settings) to 26 s (24 atoms, 192 k-points, light settings) on 16 vCPUs (AMD EPYC), summing to 55 s.", "r²SCAN relaxation (6 atoms, 832 k-points, spin-polarised, 5 steps): 12 s on 4 vCPUs (AMD EPYC).", "r²SCAN relaxation, 2 runs (spin-polarised): 8 s (6 atoms, 1,836 k-points, 4 steps) and 16 s (12 atoms, 324 k-points, 5 steps) on 16 vCPUs (AMD EPYC).", "r²SCAN single point with band energies (12 atoms, 918 k-points, bands at 332 k-points, spin-polarised): 25 s on 16 vCPUs (AMD EPYC).", "Together these used 37 vCPU-minutes."]}}